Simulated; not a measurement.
{"material": "amorphous Hf₅₉Ge₂₂Ta₁₉ oxide", "nominal_atomic_percent": {"Ge": 7.11, "Hf": 19.06, "O": 67.69, "Ta": 6.14}, "how_its_cells_were_made": "The learned potential PET-MAD-S 1.6 cooled 6 melts of about 99 atoms (starting temperature 3800 to 4300 K) at 84 to 95 K/ps, with its pressure corrected to DFT's, to 45% of their starting temperature, and then to 300 K in a few ps. VASP, in r²SCAN+rVV10 without spin, then relaxed each glass's atoms and volume at 0 K. Springs kept the hot anions from pairing. So fast a quench leaves more disorder than a real glass has, and the composition may really crystallise or unmix.", "cell": "Number 1 of 6. One cell's values scatter about the glass's.", "atoms_in_the_cell": {"Ge": 7, "Hf": 19, "O": 67, "Ta": 6}, "structure": {"method": "A learned potential's quench, last relaxed in r²SCAN+rVV10 by our DFT code.", "cubic_cell_side_angstrom": 10.868, "positions_angstrom": {"Ge": [[5.03, 5.93, 8.95], [10.61, 5.93, 0.66], [5.84, 7.66, 1.28], [8.43, 4.62, 2.32], [0.29, 2.42, 7.19], [5.13, 10.82, 4.97], [7.13, 2.87, 7.66]], "Hf": [[4.87, 4.5, 1.21], [0.17, 0.42, 4.17], [9.38, 3.3, 9.98], [10.69, 8.98, 1.75], [2.63, 8.61, 0.56], [10.36, 5.47, 7.18], [2.84, 2.51, 3.75], [5.09, 7.28, 4.14], [8.25, 8.52, 10.33], [10.54, 0.07, 9.94], [8.94, 7.27, 4.66], [3.48, 1.36, 10.75], [3.71, 1.86, 7.47], [8.78, 2.51, 5.02], [6.07, 2.02, 2.42], [7.71, 10.12, 3.2], [1.35, 6.07, 3.58], [5.51, 3.74, 5.26], [4.89, 9.52, 9.4]], "O": [[1.82, 1.65, 7.03], [3.07, 4.66, 0.48], [7.55, 3.8, 6.21], [9.8, 1.68, 0.38], [2.91, 8.61, 9.16], [1.32, 7.5, 1.83], [3.36, 5.53, 8.7], [6.81, 2.48, 4.27], [0.52, 7.11, 7.75], [8.15, 6.02, 3.32], [0.56, 10.14, 8.27], [8.88, 10.25, 8.72], [7.32, 7.18, 0.6], [9.47, 4.84, 8.77], [4.99, 2.44, 0.72], [4.68, 0.94, 3.58], [7.57, 2.8, 9.3], [5.41, 3.06, 7.37], [9.18, 3.44, 3.33], [6.54, 9.51, 10.39], [0.71, 2.23, 3.35], [4.62, 3.53, 3.17], [6.64, 9.35, 7.45], [0.03, 5.35, 2.27], [6.27, 5.56, 7.71], [2.96, 7.3, 4.09], [0.9, 9.39, 10.86], [6.12, 8.65, 2.73], [1.03, 4.1, 8.01], [7.76, 1.36, 6.85], [5.13, 6.31, 2.29], [10.33, 1.22, 5.94], [8.63, 6.31, 6.45], [4.51, 7.83, 0.15], [5.62, 5.26, 10.41], [0.63, 3.52, 0.05], [9.07, 8.65, 3.05], [4.58, 0.33, 6.53], [2.17, 4.38, 3.9], [2.26, 0.37, 4.44], [0.93, 5.99, 10.26], [1.4, 1.01, 10.68], [6.84, 10.49, 4.97], [7.06, 0.45, 1.87], [9.02, 0.65, 3.91], [4.45, 9.2, 4.77], [9.04, 9.11, 5.91], [3.03, 2.79, 9.32], [2.17, 8.96, 6.19], [10.3, 1.93, 8.69], [3.78, 10.27, 0.15], [3.77, 2.79, 5.56], [5.09, 5.61, 5.11], [10.77, 6.42, 4.94], [8.27, 7.57, 8.6], [2.93, 9.41, 2.39], [9.84, 7.48, 0.52], [10.24, 3.64, 6.17], [6.91, 3.86, 1.8], [0.58, 9.24, 3.92], [5.32, 7.63, 8.44], [2.6, 2.04, 1.71], [6.83, 7.62, 5.3], [0.23, 0.14, 2.08], [9.12, 4.79, 0.64], [4.43, 0.62, 9.0], [9.33, 9.93, 0.44]], "Ta": [[2.06, 4.48, 9.7], [7.03, 7.26, 7.25], [2.51, 9.3, 4.19], [1.54, 8.65, 7.87], [8.15, 10.32, 7.0], [0.64, 1.98, 1.35]]}}, "density": {"method": "The volume that VASP's r²SCAN+rVV10 gave after the learned potential's quench.", "known_error": "It was 4% from the measured density (root mean square) in 45 oxide glasses and dense films.", "g_per_cm3": 7.83}, "thermal_conductivity": {"method": "Calculated by the harmonic theory of Allen and Feldman, in r²SCAN+rVV10 without spin, by our plane-wave PAW DFT code. That relaxed the cell's atoms again at its volume, to 0.003 eV/Å, and found its force constants by perturbation theory, at 500 eV and Γ. They were interpolated to 4×4×4 wavevectors, with the long-ranged forces of the Born charges. A mode's diffusivity sums its couplings to the others by the heat flux, and we gave that sum's delta function a Gaussian's standard deviation of 1.1 meV, which is four spacings of the lower half of the modes. The modes have Bose–Einstein statistics, and the structure is frozen at every temperature. Anharmonicity, the long free paths of sound waves, any electrons' heat and a film's interfaces are left out.", "known_error": "It usually reads low, and it failed its check on films. For about 55 bulk oxide glasses at room temperature, it gave a median 0.8 of the measured value, and 0.65 to 1.1 for eight in ten. About a quarter of those were measured as diffusivities, which we multiplied by our own heat capacities. For 19 oxide and nitride films the median was 0.8 too, but that range was 0.5 to 1.6, and it predicted the changes between one laboratory's films no better than assuming none. In–Zn and In–Ga–Zn oxides read 0.45 to 0.75, and no oxide of Hf or Zr could be checked. Other temperatures are nearly unchecked, and the cold values can be much lower still, as Si₃N₄'s was at 100 K.", "at_300_k_w_per_m_k": 0.713, "along_x_y_and_z_at_300_k_w_per_m_k": [0.724, 0.712, 0.702], "by_temperature_w_per_m_k": {"100 K": 0.368, "150 K": 0.494, "200 K": 0.588, "250 K": 0.66, "300 K": 0.713, "400 K": 0.782, "500 K": 0.823, "600 K": 0.847}}, "dielectric_response": {"method": "Perturbation theory in r²SCAN+rVV10 by our DFT code, on a shifted 2×2×2 mesh, with the ions' part from the harmonic modes at Γ. One soft mode can dominate that part in a cell.", "known_error": "These weren't themselves checked against measurements. In 356 oxide cells both constants were a median 2% above those of a method in VASP, whose static constant erred by about 25% against measured oxides. That one was 1.6 to 1.8 times too high for five of nine films with much La or Zr, and only 0.4 to 0.6 of the four highest measured constants, those of Nb₂O₅, SrTa₂O₆, LaLuO₃ and a bismuth borate.", "electronic_dielectric_constant": 4.01, "static_dielectric_constant": 16.7, "mean_born_charges_e": {"Ge": 3.77, "Hf": 5.03, "O": -2.33, "Ta": 5.71}}, "run_times": ["r²SCAN+rVV10 relaxation, perturbation theory with a field and Allen–Feldman sums in our DFT code (99 atoms): 806 s on 16 vCPUs (AMD EPYC)."]}